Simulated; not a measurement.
{"formula": "Rb3La3PuSe8", "space_group": "R-3m", "property": "Bader charges", "method": {"name": "r²SCAN+rVV10, with Bader's analysis of the density", "program": "our DFT code", "known_error": "In our tests on over 100 crystals, our DFT code's and VASP's mean charges of an element differed by 0.01 e in the median, and by about 0.3 e at most, in perchlorates, where our DFT code's match a calculation with all the electrons."}, "notes": ["Sites are numbered by element in the order of the structure's list, and are given only where an element's atoms differ by 0.05 e or more.", "A Bader charge is not an oxidation state: in a salt it's usually smaller, and in an alloy it also counts how the atoms share the space.", "Our own script averages the atoms' charges, and gives any maximum of the density on a bond between two like atoms of a non-metal or metalloid to those atoms.", "The values leave out spin–orbit coupling.", "The remaining notes are on the crystal's structure and ground state.", "A partly filled 5f shell has several states in r²SCAN, and a calculation can end in one that is up to 0.1 eV per atom above the lowest, with another gap and another ranking of the magnetic orders.", "r²SCAN puts the filled 5f levels of plutonium too high and the empty ones too low, so the real gap may be much wider than r²SCAN's.", "r²SCAN+rVV10 can choose the wrong magnetic order, or give one to a crystal that really has none."], "caution": "The crystal's structure or ground state is in some doubt; see the notes after the results.", "structure": {"cell": {"a": 8.748, "c": 23.889}, "sites": [["Rb", "9d", 0.5, 0, 0.5], ["La", "9e", 0.5, 0, 0], ["Pu", "3a", 0, 0, 0], ["Se", "6c", 0, 0, 0.265], ["Se", "18h", 0.158, 0.842, 0.0648]], "relaxed_in": "r²SCAN+rVV10", "starting_structure": "a calculated one from the Alexandria database"}, "values": {"mean_charges_e": {"Rb": 0.8, "La": 1.86, "Pu": 1.85, "Se": -1.23}, "charges_of_unlike_sites_e": {"Se1": -1.31, "Se2": -1.2}, "mean_basin_volumes_Å3": {"Rb": 29.4, "La": 22.5, "Pu": 20.3, "Se": 40.9}}, "ground_state": {"method": "r²SCAN+rVV10", "program": "our DFT code", "energy_above_hull_meV_per_atom": 43, "magnetic_order": "antiferromagnetic", "kind_of_order_is_decided_in_this_method": false}, "notes_on_the_results": {"notes": ["The basins leave out 5% of the cell, where the density is under 0.001 electrons per bohr³.", "The remaining notes are on the crystal's structure and ground state.", "The ground state's moments on plutonium are the spins alone, without the orbital moments that spin–orbit coupling brings. The real moments on plutonium, and their order, may be quite different, or they may vanish.", "The magnetic order is undecided, since the lowest states are too close to rank with confidence.", "The gap depends on the order: in r²SCAN+rVV10 and on the same k-points, another state, with a net moment of 4.0 μB per formula unit, has a gap that is 0.11 eV narrower."]}, "run_times": {"this_property": ["Our DFT code, r²SCAN+rVV10 single point with Bader charges (30 atoms, 48 k-points, spin-polarised): 2.0 min on 16 vCPUs (AMD EPYC)."]}}